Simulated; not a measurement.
{"formula": "LiAlAs2O7", "space_group": "C2", "property": "piezoelectric response", "method": {"name": "r²SCAN, from the Berry phases and stresses of strained cells, the Born charges and the vibrations at Γ, at 0 K", "program": "dft", "known_error": "In our tests of r²SCAN on three crystals like wurtzite, d₃₃ was 2 to 20% from the measured one, and a soft crystal's coefficients, or those whose electrons' and atoms' parts largely cancel, can be much further off."}, "notes": ["The coefficients are the independent ones of one domain, in Voigt's notation, with x along a and y in the plane of a and b. e is for a held strain, and d for a free crystal. Both change sign in the inverted crystal.", "The remaining notes are on the crystal's structure and ground state.", "The gap in r²SCAN is typically 20 to 30% too narrow, by our tests."], "caution": "Some of these results are doubtful; see the notes after them.", "values": {"largest_longitudinal_e_C_per_m2": 1.25, "largest_longitudinal_d_pC_per_N": null, "largest_shear_d_pC_per_N": null, "size_of_hydrostatic_d_pC_per_N": 1.6, "largest_longitudinal_g_mV_m_per_N": null, "largest_thickness_coupling_k2_percent": null, "largest_shear_thickness_coupling_k2_percent": null, "largest_clamped_film_e31f_C_per_m2": null, "largest_harvesting_figure_GPa": null, "e_C_per_m2": {"e14": -0.74, "e16": 0.32, "e21": 0.12, "e22": -0.52, "e23": -0.13, "e25": -0.36, "e34": 1.23, "e36": -0.68}, "d_pC_per_N": null, "elastic_constants_GPa": {"C11": 192, "C12": 67.0, "C13": 92.1, "C22": 191, "C23": 77.4, "C33": 251, "C44": 45.4, "C55": 75.8, "C66": 47.0, "C15": -9.0, "C25": 2.6, "C35": 8.6, "C46": 23.2}}, "structure": {"cell": {"a": 6.595, "b": 8.008, "c": 4.642, "beta": 104.28}, "sites": [["Li", "2a", 0, 0, 0], ["Al", "2a", 0, 0.3749, 0], ["As", "4c", 0.2142, 0.7175, 0.406], ["O", "2b", 0, 0.8115, 0.5], ["O", "4c", 0.1056, 0.1972, 0.2706], ["O", "4c", 0.1487, 0.5302, 0.2641], ["O", "4c", 0.2459, 0.3583, 0.8418]], "relaxed_in": "r²SCAN", "starting_structure": "a calculated one from the Materials Project"}, "ground_state": {"method": "r²SCAN", "program": "dft", "energy_above_hull_meV_per_atom": 0, "magnetic_order": "none"}, "notes_on_the_results": {"notes": ["Strain coefficients, for a free crystal, as calculated but too unsure to count: d₁₄ = −26.4, d₁₆ = 19.7, d₂₁ = 1.5, d₂₂ = −3.2, d₂₃ = 0.0, d₂₅ = −4.5, d₃₄ = 46.0 and d₃₆ = −37.1 pC/N.", "The longitudinal e is largest in size along (x, y, z) = (−0.46, 0.54, 0.71), at +1.25 C/m². Of that, −0.16 comes from the electrons with the atoms held, and +1.41 from the atoms' shifts, to which the vibration at 80 cm⁻¹ (53% O and 41% Li, by kinetic energy) gives +1.00.", "The coupling k² of a plate's longitudinal thickness vibration is too unsure to count as a result, since a strain or a vibration is so soft that a small error in its stiffness would change it by more than a quarter. A shear thickness vibration's k² is too unsure to count as a result, since a small error in the forces would change it by more than a quarter.", "A clamped film's transverse coefficient e₃₁,f is too unsure to count as a result, since a small error in the forces would change it by more than a quarter.", "The strain coefficients d are too unsure to count one by one, since together they would change by more than a quarter with C₁₁, C₂₂, … C₆₆ each 1 GPa stiffer and the vibrations stiffer by their likely error. Most of that change comes from the vibrations, the lowest of which is at 80 cm⁻¹. So stiffened, the largest longitudinal d would be 15.3 pC/N, a plate's largest voltage coefficient g would be 115 mV m/N and the largest shear coefficient would be 38.7 pC/N. The hydrostatic coefficient, which is the polarisation that an equal pressure on all sides gives, is less sensitive, and is 1.6 pC/N in size. For a field along the polar axis, in whichever sense gives the larger result, the least of the three principal strain coefficients is −3.2 pC/N.", "Those oversensitive figures came out as follows: the longitudinal k² 6.9%, the shear k² 43.5%, e₃₁,f 2.50 C/m², e₃₁,f²/ε 44.4 GPa, the largest longitudinal d 26.3 pC/N, a plate's largest g 154.8 mV m/N and the largest shear coefficient 67.2 pC/N."]}, "run_times": {"this_property": ["r²SCAN DFPT Γ-point phonons, permittivity and Born charges with their ground state (11 atoms, 80 k-points, further k-points of its own for the field's response): 16 s on 16 vCPUs (AMD EPYC).", "r²SCAN single point with Berry-phase polarisation, 9 runs (11 atoms, 150 k-points): 11 to 19 s each on 4 vCPUs (AMD EPYC), summing to 2.1 min.", "Together these used 13 vCPU-minutes."]}}